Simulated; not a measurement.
{"formula": "Ag2MgSnTe4", "space_group": "I-42m", "property": "electronic permittivity and Born charges", "method": {"name": "HSE06 perturbation theory, with the ions held, on the structure from r²SCAN+rVV10", "program": "dft", "known_error": "In our tests of HSE06 on 19 crystals without moments, the electronic permittivity was typically 2% from the measured one, and at worst 35% too low."}, "notes": ["The structure's stability wasn't tested in HSE06.", "The remaining notes are on the crystal's structure and ground state.", "The ground state's two gaps alone don't show whether spin–orbit coupling has inverted the bands.", "r²SCAN+rVV10 puts Cu's and Ag's filled d levels too high, so such a compound's gap is typically 0.6 to 1.1 eV too narrow, and can close.", "With spin–orbit coupling a gap in r²SCAN+rVV10 is usually too narrow, unless the bands are inverted, so it needn't be nearer the real one than the gap without."], "caution": "Some of these results are doubtful; see the notes after them.", "structure": {"cell": {"a": 6.396, "c": 12.93}, "sites": [["Ag", "4d", 0, 0.5, 0.25], ["Mg", "2a", 0, 0, 0], ["Sn", "2b", 0, 0, 0.5], ["Te", "8i", 0.2478, 0.2478, 0.3726]], "relaxed_in": "r²SCAN+rVV10", "starting_structure": "a calculated one, made by putting other elements into a structure from the Materials Project or the Crystallography Open Database and relaxing it with the learned potential PET-OMat"}, "values": {"electronic_permittivity": null, "refractive_index": null, "principal_refractive_indices": null, "birefringence": null, "reflectance_below_the_gap": null, "electronic_polarisability_Å3_per_formula_unit": null, "electronic_permittivity_tensor": null, "born_charges_e": null}, "ground_state": {"method": "r²SCAN+rVV10", "program": "dft", "energy_above_hull_meV_per_atom": 42, "magnetic_order": "none"}, "notes_on_the_results": {"notes": ["The numbers that follow are only as calculated, and are too unsure to count as results. The response to a field didn't converge with the k-points of our usual mesh, and no finer one was run.", "Electronic permittivity ε∞, with the ions held: 7.17 in the plane of a and b and 7.91 along c, with a mean of 7.41. Well below the gap and above the vibrations, the mean gives a refractive index of 2.723, and the birefringence is 0.136, with the higher index for a field along c.", "Born charges in e, as means over directions: Ag +1.10, Mg +2.05 (principal values +1.43, +2.36 and +2.36), Sn +2.64, Te −1.72 (principal values −2.27, −1.62 and −1.27).", "Where the gap without exact exchange is narrow or closed, as it is here, HSE06's electronic permittivity can be far off.", "Spin–orbit coupling may invert the bands, and these values, which leave it out, could then be far off.", "The remaining notes are on the crystal's structure and ground state.", "Another structure of this formula, one from Alexandria in space group I-4, lies 8 meV per atom below the crystal."]}, "run_times": {"this_property": ["HSE06 single point (8 atoms, 32 k-points): 22 s on 16 vCPUs (AMD EPYC).", "HSE06 DFPT permittivity and Born charges with their ground state (8 atoms, 32 k-points): 9.0 min on 32 vCPUs (AMD EPYC).", "Together these used 4.9 vCPU-hours."]}}